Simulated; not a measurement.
{"formula": "InTaO4", "space_group": "C2/m", "property": "band gap", "method": {"name": "HSE06, without phonons or spin–orbit coupling, but for the values that name the coupling", "program": "dft"}, "notes": ["HSE06's band edges were sought on its k-mesh, at points where the ground state's bands lie at or near their edges, and where its own levels pointed to a narrower gap. So a place that symmetry doesn't fix is usually taken from those bands, and is only rough.", "The change that spin–orbit coupling makes to the gap is from HSE06 made self-consistent with it.", "Coordinates of k are in the reciprocal axes of the conventional cell."], "caution": "The crystal's structure or ground state is in some doubt; see the notes after the results.", "values": {"band_gap_eV": 5.18, "gap_type": "indirect", "valence_top_at": "near k = (0, 0.5, 0)", "conduction_bottom_at": "Γ", "least_direct_gap_eV": 5.73, "least_direct_gap_at": "Γ", "band_gap_with_spin_orbit_eV": 5.18, "least_direct_gap_with_spin_orbit_eV": 5.73}, "structure": {"cell": {"a": 13.255, "b": 3.889, "c": 6.949, "beta": 107.44}, "sites": [["In", "4i", 0.1928, 0, 0.2952], ["Ta", "4i", 0.0994, 0, 0.7135], ["O", "4i", 0.0509, 0, 0.3726], ["O", "4i", 0.1311, 0, 0.9861], ["O", "4i", 0.2465, 0, 0.6477], ["O", "4i", 0.3739, 0, 0.3069]], "relaxed_in": "r²SCAN", "starting_structure": "a calculated one from the Alexandria database"}, "ground_state": {"method": "r²SCAN", "program": "dft", "energy_above_hull_meV_per_atom": 55, "band_gap_eV": 4.13, "band_gap_with_spin_orbit_eV": 4.12, "magnetic_order": "none"}, "notes_on_the_results": {"notes": ["The remaining notes are on the crystal's structure and ground state.", "The crystal lies 55 meV per atom above another structure of this formula, a measured one (COD 4329321) in space group P2/c."], "on_the_method": {"known_error": "In our tests on 35 oxides of early transition metals to which it gave over 4 eV, HSE06's gap was always wider than the measured one, mostly an edge of absorption, by 1.0 eV on average."}}, "run_times": {"this_property": ["HSE06 single point with band energies, 2 runs (12 atoms): 9 s (36 k-points, bands at 2 k-points) and 12 s (30 k-points, bands at 1 k-point) on 16 vCPUs (AMD EPYC).", "HSE06+SOC single point with band energies (12 atoms, 30 k-points, bands at 1 k-point): 49 s on 16 vCPUs (AMD EPYC).", "Together these used 19 vCPU-minutes."]}}